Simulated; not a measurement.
{"formula": "BeSnCl4", "space_group": "Pmn2_1", "property": "orbital make-up of the electronic states", "method": {"name": "r²SCAN+rVV10, with Löwdin's projections of the states", "program": "our DFT code", "known_error": "In our tests on 61 crystals, our DFT code and VASP agreed within 0.05 eV on a centre and 1 point on a share nine times in ten, but another choice of orbitals often changes a share by 10 to 60% of itself, and typically moves a centre by 0.1 eV, or by 0.3 for an early metal's d and 0.7 for a metal's p."}, "notes": ["Our DFT code projects the states on free atoms' orbitals, made orthogonal by Löwdin's method, and our own script averages over energy, so counts and shares are approximate.", "A shell's centre is the mean energy of the middle 80% of its filled states, over all its element's atoms, and its marks are the means around their 10% and 90% points. Its count includes its share of the bonds, so a formally empty shell has one too.", "Energies are from the valence-band top, and states are counted down to −17 eV. A shell may have gaps between its marks, so its centre is a mean and needn't be a level. Weight in a distant band can pull a mark far out, and the centre too.", "The shares of the highest filled and the lowest empty state are means over any states that are degenerate with them. Those within 0.3 eV can differ, since a flatter band nearby can outweigh that state.", "The rest of the states lies in shells that aren't named, such as most elements' outer s, or in no orbital, as between the atoms.", "These states are calculated without spin–orbit coupling, which would split Sn 5p.", "The remaining notes are on the crystal's structure and ground state.", "The gap of a halide in r²SCAN+rVV10 is typically 25 to 35% too narrow, by our tests.", "With spin–orbit coupling a gap in r²SCAN+rVV10 is usually too narrow, so it needn't be nearer the real one than the gap without."], "structure": {"cell": {"a": 8.635, "b": 5.89, "c": 5.973}, "sites": [["Be", "2a", 0, 0.174, 0], ["Sn", "2a", 0, 0.5973, 0.4233], ["Cl", "2a", 0, 0.2049, 0.6647], ["Cl", "2a", 0, 0.8362, 0.0286], ["Cl", "4b", 0.1841, 0.3254, 0.1583]], "relaxed_in": "r²SCAN+rVV10", "starting_structure": "a calculated one from the Alexandria database"}, "values": {"filled_shells": {"Sn 5s": {"electrons_per_atom": 1.9, "centre_eV": -4.54, "lower_mark_eV": -7.0, "upper_mark_eV": -0.4}, "Sn 5p": {"electrons_per_atom": 1.3, "centre_eV": null, "lower_mark_eV": null, "upper_mark_eV": -1.5}, "Cl 3p": {"electrons_per_atom": 5.4, "centre_eV": -2.63, "lower_mark_eV": -4.8, "upper_mark_eV": -1.2}}, "shares_within_0.3_eV_of_the_valence_band_top_percent": {"Cl 3p": 65, "Sn 5s": 27, "Sn 5p": 6, "the rest": 2}, "shares_within_0.3_eV_of_the_conduction_band_bottom_percent": {"Sn 5p": 77, "Cl 3p": 9, "Sn 5s": 1, "the rest": 14}, "shares_of_the_highest_filled_state_percent": {"Cl 3p": 64, "Sn 5s": 28, "Sn 5p": 7, "the rest": 1}, "shares_of_the_lowest_empty_state_percent": {"Sn 5p": 78, "Cl 3p": 6, "the rest": 16}}, "ground_state": {"method": "r²SCAN+rVV10", "program": "our DFT code", "energy_above_hull_meV_per_atom": 41, "magnetic_order": "none"}, "notes_on_the_results": {"notes": ["Part of Sn 5p lies far down, among the s bands, which pull its lower mark down to −14.9 eV, and can pull its centre too, which comes out at −4.52 eV, so neither is given as a value."]}, "run_times": {"this_property": ["Our DFT code, r²SCAN+rVV10 single point with density of states (12 atoms, 75 k-points, 700-point k-mesh for the density of states): 51 s on 16 vCPUs (Intel Xeon)."]}}